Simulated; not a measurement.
{"formula": "Mn3Sn2", "space_group": "R-3m", "property": "orbital make-up of the electronic states", "method": {"name": "r²SCAN, with Löwdin's projections of the states", "program": "our DFT code", "known_error": "In our tests on 61 crystals, our DFT code and VASP agreed within 0.05 eV on a centre and 1 point on a share nine times in ten, but another choice of orbitals often changes a share by 10 to 60% of itself, and typically moves a centre by 0.1 eV, or by 0.3 for an early metal's d and 0.7 for a metal's p."}, "notes": ["Our DFT code projects the states on free atoms' orbitals, made orthogonal by Löwdin's method, and our own script averages over energy, so counts and shares are approximate.", "A shell's centre is the mean energy of the middle 80% of its filled states, over all its element's atoms, and its marks are the means around their 10% and 90% points. Its count includes its share of the bonds, so a formally empty shell has one too.", "Energies are from the Fermi level, and states are counted down to −12 eV, or −17 for Sn 5s and Sn 5p. A shell may have gaps between its marks, so its centre is a mean and needn't be a level. Weight in a distant band can pull a mark far out, and the centre too.", "Densities of states are of both spins, and are converged to about 5%, except beside narrow peaks and in dips. Those at the Fermi level are averaged over about 0.1 eV, so beside a steep edge they take in its tail.", "The rest of the states lies in shells that aren't named, such as most elements' outer s, or in no orbital, as between the atoms. Most metals' empty p shells aren't projected on, so their neighbours' counts and shares take in part of that weight.", "These states are calculated without spin–orbit coupling, which would split Sn 5p.", "The remaining notes are on the crystal's structure and ground state.", "r²SCAN can give a metal moments that are too large, or that the real one lacks, and can choose the wrong order.", "r²SCAN's large moments on Mn made several metals' volumes over 5% too large in our tests."], "caution": "The crystal's structure or ground state is in some doubt; see the notes after the results.", "structure": {"cell": {"a": 5.598, "c": 20.793}, "sites": [["Mn", "18h", 0.1637, 0.8363, 0.4436], ["Sn", "6c", 0, 0, 0.1103], ["Sn", "6c", 0, 0, 0.3316]], "relaxed_in": "r²SCAN", "starting_structure": "a guess, made by putting other elements into another crystal's structure, and relaxing or resizing it with learned potentials"}, "values": {"filled_shells": {"Mn 3d": {"electrons_per_atom": 5.7, "centre_eV": -2.96, "lower_mark_eV": -4.4, "upper_mark_eV": -1.0}, "Sn 5s": {"electrons_per_atom": 1.6, "centre_eV": -7.73, "lower_mark_eV": -9.7, "upper_mark_eV": -3.0}, "Sn 5p": {"electrons_per_atom": 3.1, "centre_eV": -3.13, "lower_mark_eV": -6.3, "upper_mark_eV": -0.8}}, "states_at_the_fermi_level_per_eV_per_atom": 0.67, "mean_states_per_eV_per_atom_in_ranges_from_the_fermi_level": {"−1.5 to 0 eV": 0.6, "−0.3 to 0 eV": 0.63, "0 to 0.3 eV": 0.64, "0 to 1.5 eV": 0.72}, "shares_at_the_fermi_level_percent": {"Mn 3d": 71, "Sn 5p": 16, "Sn 5s": 2, "the rest": 11}, "states_at_the_fermi_level_per_eV_per_atom_of_its_element": {"Mn 3d": 0.79, "Sn 5s": 0.031, "Sn 5p": 0.27}}, "ground_state": {"method": "r²SCAN", "program": "our DFT code", "energy_above_hull_meV_per_atom": 8, "magnetic_order": "antiferromagnetic"}, "notes_on_the_results": {"notes": ["Within 1.5 eV of the Fermi level the density of states, per eV and atom and averaged over about 0.1 eV, is highest (1.01) at the upper end of that range. Within 1.5 eV of the Fermi level it is lowest (0.49) at −0.55 eV.", "The remaining notes are on the crystal's structure and ground state.", "The crystal lies 8 meV per atom above another structure of this formula, one from the Materials Project in space group Pnma.", "In its magnetic order, a distortion strains the crystal by up to 1.5% and shifts atoms by up to 0.05 Å, which is averaged out in the structure that is given."]}, "run_times": {"this_property": ["Our DFT code, r²SCAN single point with density of states (20 atoms, 196 k-points, 1,183-point k-mesh for the density of states, spin-polarised): 5.0 min on 16 vCPUs (AMD EPYC)."]}}